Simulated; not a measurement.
{"formula": "RbNaNbCl6", "space_group": "P-31c", "property": "electric field gradients and quadrupole couplings", "method": {"name": "r²SCAN+rVV10", "program": "dft", "known_error": "In our tests on 74 crystals, none a known magnet or with a U, 83 quadrupole couplings lay typically 10% from the measured ones, but small ones can be far off, and in four salts with nearly degenerate d orbitals Fe's Mössbauer splittings were mostly 1.6 to 3 times too large."}, "notes": ["The gradients are for atoms at rest. Vzz is the tensor's principal value of largest size. A coupling is the size of eQVzz/h, for the isotope's tabulated quadrupole moment Q (Stone, IAEA, INDC(NDS)-0833, 2021).", "The remaining notes are on the crystal's structure and ground state.", "Without a U, the gap in r²SCAN+rVV10 of a compound with moments on an open d shell can be several times too narrow.", "r²SCAN+rVV10 can choose the wrong magnetic order, or give one to a crystal that really has none."], "caution": "The crystal's structure or ground state is in some doubt; see the notes after the results.", "values": {"sites": {"Rb": {"Vzz_1e21_V_per_m2": -1.72, "asymmetry": 0.43, "isotope": "87Rb", "quadrupole_coupling_size_MHz": 5.54, "highest_NQR_line_MHz": 2.86}, "Na": {"Vzz_1e21_V_per_m2": 0.28, "asymmetry": 0.26, "isotope": "23Na", "quadrupole_coupling_size_MHz": 0.716, "highest_NQR_line_MHz": 0.362}, "Nb": {"Vzz_1e21_V_per_m2": 14.2, "asymmetry": 0.03, "isotope": "93Nb", "quadrupole_coupling_size_MHz": 110, "highest_NQR_line_MHz": 18.3}, "Cl": {"Vzz_1e21_V_per_m2": 8.74, "asymmetry": 0.49, "Vzz_axis": "towards a neighbouring Nb", "isotope": "35Cl", "quadrupole_coupling_size_MHz": 17.3, "highest_NQR_line_MHz": 8.96}}}, "structure": {"cell": {"a": 6.83, "c": 13.68}, "sites": [["Rb", "2b", 0, 0, 0], ["Na", "2c", "1/3", "2/3", 0.25], ["Nb", "2d", "2/3", "1/3", 0.25], ["Cl", "12i", 0.0366, 0.3876, 0.6462]], "relaxed_in": "r²SCAN+rVV10", "starting_structure": "a calculated one from the Alexandria database"}, "ground_state": {"method": "r²SCAN+rVV10", "program": "dft", "energy_above_hull_meV_per_atom": 57, "magnetic_order": "ferromagnetic", "kind_of_order_is_decided_in_this_method": false}, "notes_on_the_results": {"notes": ["By Löwdin's projections, Cl's p orbital along the axis of Vzz holds 1.74 electrons, and the two across it 1.89 each on average. These counts move charge from anions to cations, so they compare only between sites with like neighbours, and to about 0.03 electron. In our tests an imbalance of under 0.2 electron followed the gradient poorly.", "The gradients are those of the magnetic state, whose order, uneven filling of the orbitals or slight distortion can give a site a gradient or an asymmetry that the structure's symmetry forbids. Where it makes a site's atoms differ, the largest is given. Vzz runs from +7.85 to +8.74 at Cl. An NQR line leaves out the hyperfine field of that order, which would split it.", "The remaining notes are on the crystal's structure and ground state.", "The magnetic order is undecided, since the lowest states are too close to rank with confidence.", "The gap depends on the order: in r²SCAN+rVV10 and on the same k-points, another state, with opposed spins and no net moment, has a gap that is 0.08 eV wider.", "A distortion to a lower symmetry strains the crystal by up to 0.6% and shifts atoms by up to 0.04 Å, which is averaged out in the structure that is given."]}, "run_times": {"this_property": ["r²SCAN+rVV10 single point with electric field gradients (18 atoms, 75 k-points, spin-polarised): 20 s on 16 vCPUs (AMD EPYC).", "r²SCAN+rVV10 single point (18 atoms, 75 k-points, spin-polarised): 37 s on 16 vCPUs (Intel Xeon).", "Together these used 15 vCPU-minutes."]}}